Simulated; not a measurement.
{"formula": "RbAlAs2O7", "space_group": "P-1", "property": "effective masses", "method": {"name": "r²SCAN without spin–orbit coupling or phonons, as the bare bands' conductivity masses, averaged over each edge's carriers at 300 K", "program": "The DFT code and BoltzTraP2 26.3.1", "known_error": "We have no test on bands as narrow as its holes', whose masses depend strongly on the functional, and whose real carriers often hop as small polarons, while in our tests the electrons' masses of 12 semiconductors were 8% off HSE06's."}, "notes": ["A carrier's mass is the harmonic mean over directions.", "The distance to the next band is the least at one k-point, among the states within 0.1 eV of the edge.", "Coordinates of k are in the reciprocal axes of the conventional cell.", "The remaining notes are on the crystal's structure and ground state.", "The gap in r²SCAN is typically 20 to 30% too narrow, by our tests."], "structure": {"cell": {"a": 6.264, "b": 6.351, "c": 8.261, "alpha": 96.6, "beta": 103.98, "gamma": 102.7}, "sites": [["Rb", "1a", 0, 0, 0], ["Rb", "1b", 0, 0, 0.5], ["Al", "2i", 0.3762, 0.6859, 0.2288], ["As", "2i", 0.1766, 0.472, 0.8139], ["As", "2i", 0.4919, 0.2427, 0.3364], ["O", "2i", 0.0909, 0.677, 0.2712], ["O", "2i", 0.2258, 0.6457, 0.9922], ["O", "2i", 0.2238, 0.6381, 0.66], ["O", "2i", 0.3272, 0.3791, 0.2231], ["O", "2i", 0.3356, 0.2925, 0.8141], ["O", "2i", 0.4221, 0.9896, 0.2283], ["O", "2i", 0.4705, 0.2538, 0.5333]], "relaxed_in": "r²SCAN", "starting_structure": "a measured one from the Crystallography Open Database"}, "values": {"electron_mass_mₑ": 0.51, "electron_masses_by_direction_mₑ": {"at 41° from the normal to the ac plane": 0.47, "at 33° from the normal to the ab plane": 0.49, "at 47° from a": 0.57}, "electron_density_of_states_mass_mₑ": 0.5, "effective_density_of_conduction_states_at_300_K_per_cm3": 8.8e+18, "conduction_bottom_at": "Γ", "distance_to_the_next_conduction_band_eV": 1.48, "hole_mass_mₑ": 6.3, "hole_masses_by_direction_mₑ": {"at 6° from b": 3.6, "at 7° from the normal to the ab plane": 6.6, "at 12° from a": 21}, "hole_density_of_states_mass_mₑ": 7.5, "effective_density_of_valence_states_at_300_K_per_cm3": 5.2e+20, "valence_top_at": "zone-boundary point k = (0, 0, 0.5)", "distance_to_the_next_valence_band_eV": 0.13}, "ground_state": {"method": "r²SCAN", "program": "dft", "energy_above_hull_meV_per_atom": 0, "magnetic_order": "none"}, "run_times": {"this_property": ["r²SCAN single point with band energies, 5 runs (22 atoms, 40 k-points): from 12 s (bands at 203 k-points) to 28 s (bands at 106 k-points) on 16 vCPUs, summing to 93 s.", "r²SCAN single point with band energies (22 atoms, 40 k-points, bands at 1 k-point): 12 s on 4 vCPUs (AMD EPYC).", "BoltzTraP2, band interpolation and Boltzmann transport (22 atoms, 6 bands, 582 irreducible k-points): 11 s on 4 vCPUs (AMD EPYC).", "Together these used 26 vCPU-minutes."]}}